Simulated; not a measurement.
{"series": "Responses to fields and strains: Fluorite oxides with 1 Sr on cation sites, 1 anion vacancy and 2 uncompensated anion vacancies, in a cell of 32 formula units, stress-free", "what_changes": "the host", "about": "These values are gathered from the members' own records, and the series may have further members that aren't given here. A pair of members is compared in the methods that have both. The methods disagree on it if two put it in opposite orders, each by more than any stated margin, and it's otherwise too close to tell if one is within that margin. Signs are counted likewise. A percentage is null where the mean size is within the margin. Agreement between methods doesn't show that they're right.", "quantities": [{"quantity": "the polar phase's mean static permittivity", "methods_and_checks": ["DFT, for one domain at 0 K, from structures that the learned potential PET-MAD proposed. Each functional has its own relaxations. Against measurements, the static permittivity of stress-free cells in r²SCAN+rVV10 had errors of −31 to +145% (8 values) in HfO2 and its alloys and −11 to +27% (6 values) in ZrO2 and its alloys."], "members": [{"member": "Hf0.5Zr0.5O2", "r²SCAN+rVV10": 24.1, "r²SCAN": 24.9, "PBEsol": 25.6, "LDA": 24.1, "HSE06": 24.1}, {"member": "HfO2", "r²SCAN+rVV10": 21.4, "r²SCAN": 22.0, "PBEsol": 22.7, "LDA": 21.7, "HSE06": 21.2}, {"member": "ZrO2", "r²SCAN+rVV10": 26.0, "r²SCAN": 26.7, "PBEsol": 27.5, "LDA": 26.2, "HSE06": 25.7}], "agreement": {"margin": 0.3, "all methods": {"on_each_member's_sign": {"agree": 3, "disagree": 0}, "on_each_pair's_order": {"agree": 3, "disagree": 0}}, "r²SCAN against r²SCAN+rVV10": {"on_each_member's_sign": {"agree": 3, "disagree": 0}, "on_each_pair's_order": {"agree": 3, "disagree": 0}, "mean_difference": 0.7, "mean_absolute_difference_as_percent_of_the_mean_size": 2.9, "mean_absolute_difference_in_changes_between_members_as_percent_of_their_mean_size": 4.3}, "PBEsol against r²SCAN+rVV10": {"on_each_member's_sign": {"agree": 3, "disagree": 0}, "on_each_pair's_order": {"agree": 3, "disagree": 0}, "mean_difference": 1.43, "mean_absolute_difference_as_percent_of_the_mean_size": 6.0, "mean_absolute_difference_in_changes_between_members_as_percent_of_their_mean_size": 4.3}, "LDA against r²SCAN+rVV10": {"on_each_member's_sign": {"agree": 3, "disagree": 0}, "on_each_pair's_order": {"agree": 3, "disagree": 0}, "mean_difference": 0.167, "mean_absolute_difference_as_percent_of_the_mean_size": 0.7, "mean_absolute_difference_in_changes_between_members_as_percent_of_their_mean_size": 6.5}, "HSE06 against r²SCAN+rVV10": {"on_each_member's_sign": {"agree": 3, "disagree": 0}, "on_each_pair's_order": {"agree": 3, "disagree": 0}, "mean_difference": -0.167, "mean_absolute_difference_as_percent_of_the_mean_size": 0.7, "mean_absolute_difference_in_changes_between_members_as_percent_of_their_mean_size": 6.5}}}, {"quantity": "the polar phase's e33, in C/m²", "methods_and_checks": ["DFT, for one domain at 0 K, from structures that the learned potential PET-MAD proposed. Each functional has its own relaxations. Signs are for an axis along the polarisation, as counted from the fluorite structure. This quantity wasn't checked against measurements in HfO2 or ZrO2."], "members": [{"member": "Hf0.5Zr0.5O2", "r²SCAN+rVV10": -1.32, "r²SCAN": -1.12, "PBEsol": -1.24, "LDA": -1.5, "HSE06": -1.0}, {"member": "HfO2", "r²SCAN+rVV10": -1.54, "r²SCAN": -1.39, "PBEsol": -1.47, "LDA": -1.65, "HSE06": -1.36}, {"member": "ZrO2", "r²SCAN+rVV10": -1.89, "r²SCAN": -1.61, "PBEsol": -1.79, "LDA": -2.13, "HSE06": -1.44}], "agreement": {"margin": 0.015, "all methods": {"on_each_member's_sign": {"agree": 3, "disagree": 0}, "on_each_pair's_order": {"agree": 3, "disagree": 0}}, "r²SCAN against r²SCAN+rVV10": {"on_each_member's_sign": {"agree": 3, "disagree": 0}, "on_each_pair's_order": {"agree": 3, "disagree": 0}, "mean_difference": 0.21, "mean_absolute_difference_as_percent_of_the_mean_size": 13.3, "mean_absolute_difference_in_changes_between_members_as_percent_of_their_mean_size": 22.8}, "PBEsol against r²SCAN+rVV10": {"on_each_member's_sign": {"agree": 3, "disagree": 0}, "on_each_pair's_order": {"agree": 3, "disagree": 0}, "mean_difference": 0.0833, "mean_absolute_difference_as_percent_of_the_mean_size": 5.3, "mean_absolute_difference_in_changes_between_members_as_percent_of_their_mean_size": 5.3}, "LDA against r²SCAN+rVV10": {"on_each_member's_sign": {"agree": 3, "disagree": 0}, "on_each_pair's_order": {"agree": 3, "disagree": 0}, "mean_difference": -0.177, "mean_absolute_difference_as_percent_of_the_mean_size": 11.2, "mean_absolute_difference_in_changes_between_members_as_percent_of_their_mean_size": 22.8}, "HSE06 against r²SCAN+rVV10": {"on_each_member's_sign": {"agree": 3, "disagree": 0}, "on_each_pair's_order": {"agree": 3, "disagree": 0}, "mean_difference": 0.317, "mean_absolute_difference_as_percent_of_the_mean_size": 20.0, "mean_absolute_difference_in_changes_between_members_as_percent_of_their_mean_size": 47.4}}}, {"quantity": "the polar phase's d33 with its plane clamped, in pm/V", "methods_and_checks": ["DFT, for one domain at 0 K, from structures that the learned potential PET-MAD proposed. Each functional has its own relaxations. Signs are for an axis along the polarisation, as counted from the fluorite structure. This quantity wasn't checked against measurements in HfO2 or ZrO2."], "members": [{"member": "Hf0.5Zr0.5O2", "r²SCAN+rVV10": -3.68, "r²SCAN": -3.11, "PBEsol": -3.63, "LDA": -4.25, "HSE06": -2.68}, {"member": "HfO2", "r²SCAN+rVV10": -4.15, "r²SCAN": -3.71, "PBEsol": -4.16, "LDA": -4.52, "HSE06": -3.57}, {"member": "ZrO2", "r²SCAN+rVV10": -5.48, "r²SCAN": -4.59, "PBEsol": -5.37, "LDA": -6.26, "HSE06": -3.88}], "agreement": {"margin": 0.05, "all methods": {"on_each_member's_sign": {"agree": 3, "disagree": 0}, "on_each_pair's_order": {"agree": 3, "disagree": 0}}, "r²SCAN against r²SCAN+rVV10": {"on_each_member's_sign": {"agree": 3, "disagree": 0}, "on_each_pair's_order": {"agree": 3, "disagree": 0}, "mean_difference": 0.633, "mean_absolute_difference_as_percent_of_the_mean_size": 14.3, "mean_absolute_difference_in_changes_between_members_as_percent_of_their_mean_size": 25.0}, "PBEsol against r²SCAN+rVV10": {"on_each_member's_sign": {"agree": 3, "disagree": 0}, "on_each_pair's_order": {"agree": 3, "disagree": 0}, "mean_difference": 0.05, "mean_absolute_difference_as_percent_of_the_mean_size": 1.3, "mean_absolute_difference_in_changes_between_members_as_percent_of_their_mean_size": 6.7}, "LDA against r²SCAN+rVV10": {"on_each_member's_sign": {"agree": 3, "disagree": 0}, "on_each_pair's_order": {"agree": 3, "disagree": 0}, "mean_difference": -0.573, "mean_absolute_difference_as_percent_of_the_mean_size": 12.9, "mean_absolute_difference_in_changes_between_members_as_percent_of_their_mean_size": 22.8}, "HSE06 against r²SCAN+rVV10": {"on_each_member's_sign": {"agree": 3, "disagree": 0}, "on_each_pair's_order": {"agree": 3, "disagree": 0}, "mean_difference": 1.06, "mean_absolute_difference_as_percent_of_the_mean_size": 23.9, "mean_absolute_difference_in_changes_between_members_as_percent_of_their_mean_size": 56.7}}}, {"quantity": "the tetragonal phase's mean static permittivity", "methods_and_checks": ["DFT, for one domain at 0 K, from structures that the learned potential PET-MAD proposed. Each functional has its own relaxations. Against measurements, the static permittivity of stress-free cells in r²SCAN+rVV10 had errors of −31 to +145% (8 values) in HfO2 and its alloys and −11 to +27% (6 values) in ZrO2 and its alloys."], "members": [{"member": "Hf0.5Zr0.5O2", "note": "In every method the tetragonal cell has distorted with the cell's own period, and only 41 to 52% of the Hf and Zr that could have eight bonds keep them. That can halve its permittivity.", "r²SCAN+rVV10": 32.8, "r²SCAN": 33.0, "PBEsol": 33.8, "LDA": 33.1, "HSE06": 35.6}, {"member": "HfO2", "note": "In every method the tetragonal cell has distorted with the cell's own period, and only 36 to 41% of the Hf and Zr that could have eight bonds keep them. That can halve its permittivity.", "r²SCAN+rVV10": 28.0, "r²SCAN": 29.9, "PBEsol": 29.2, "LDA": 27.7, "HSE06": 28.8}, {"member": "ZrO2", "note": "In r²SCAN, PBEsol and HSE06 the tetragonal cell has distorted with the cell's own period, and only 52 to 57% of the Hf and Zr that could have eight bonds keep them. That can halve its permittivity. The other methods are in a less distorted form. The tetragonal phase's atoms moved further after its cell was relaxed, which leaves a stress of 0.8 GPa in r²SCAN and 1.0 GPa in PBEsol.", "r²SCAN+rVV10": 47.2, "r²SCAN": 39.1, "PBEsol": 42.3, "LDA": 43.7, "HSE06": 34.2}], "agreement": {"margin": 0.3, "all methods": {"on_each_member's_sign": {"agree": 3, "disagree": 0}, "on_each_pair's_order": {"agree": 2, "disagree": 1}}, "r²SCAN against r²SCAN+rVV10": {"on_each_member's_sign": {"agree": 3, "disagree": 0}, "on_each_pair's_order": {"agree": 3, "disagree": 0}, "mean_difference": -2.0, "mean_absolute_difference_as_percent_of_the_mean_size": 9.4, "mean_absolute_difference_in_changes_between_members_as_percent_of_their_mean_size": 52.1}, "PBEsol against r²SCAN+rVV10": {"on_each_member's_sign": {"agree": 3, "disagree": 0}, "on_each_pair's_order": {"agree": 3, "disagree": 0}, "mean_difference": -0.9, "mean_absolute_difference_as_percent_of_the_mean_size": 6.6, "mean_absolute_difference_in_changes_between_members_as_percent_of_their_mean_size": 31.8}, "LDA against r²SCAN+rVV10": {"on_each_member's_sign": {"agree": 3, "disagree": 0}, "on_each_pair's_order": {"agree": 3, "disagree": 0}, "mean_difference": -1.17, "mean_absolute_difference_as_percent_of_the_mean_size": 3.8, "mean_absolute_difference_in_changes_between_members_as_percent_of_their_mean_size": 19.8}, "HSE06 against r²SCAN+rVV10": {"on_each_member's_sign": {"agree": 3, "disagree": 0}, "on_each_pair's_order": {"agree": 2, "disagree": 1}, "mean_difference": -3.13, "mean_absolute_difference_as_percent_of_the_mean_size": 15.4, "mean_absolute_difference_in_changes_between_members_as_percent_of_their_mean_size": 82.3}}}, {"quantity": "the monoclinic phase's mean static permittivity", "methods_and_checks": ["DFT, for one domain at 0 K, from structures that the learned potential PET-MAD proposed. Each functional has its own relaxations. Against measurements, the static permittivity of stress-free cells in r²SCAN+rVV10 had errors of −31 to +145% (8 values) in HfO2 and its alloys and −11 to +27% (6 values) in ZrO2 and its alloys."], "members": [{"member": "Hf0.5Zr0.5O2", "r²SCAN+rVV10": 19.0, "r²SCAN": 19.3, "PBEsol": 20.3, "LDA": 19.6, "HSE06": 18.5}, {"member": "HfO2", "r²SCAN+rVV10": 17.7, "r²SCAN": 18.0, "PBEsol": 18.9, "LDA": 18.4, "HSE06": 17.3}, {"member": "ZrO2", "note": "Its own record lists a doubt. In LDA the monoclinic phase's gap is under 0.6 eV, where a functional's error in the gap can weigh heavily on the responses.", "r²SCAN+rVV10": 20.3, "r²SCAN": 20.6, "PBEsol": 21.7, "LDA": 21.0, "HSE06": 19.6}], "agreement": {"margin": 0.2, "all methods": {"on_each_member's_sign": {"agree": 3, "disagree": 0}, "on_each_pair's_order": {"agree": 3, "disagree": 0}}, "r²SCAN against r²SCAN+rVV10": {"on_each_member's_sign": {"agree": 3, "disagree": 0}, "on_each_pair's_order": {"agree": 3, "disagree": 0}, "mean_difference": 0.3, "mean_absolute_difference_as_percent_of_the_mean_size": 1.6, "mean_absolute_difference_in_changes_between_members_as_percent_of_their_mean_size": 0.0}, "PBEsol against r²SCAN+rVV10": {"on_each_member's_sign": {"agree": 3, "disagree": 0}, "on_each_pair's_order": {"agree": 3, "disagree": 0}, "mean_difference": 1.3, "mean_absolute_difference_as_percent_of_the_mean_size": 6.8, "mean_absolute_difference_in_changes_between_members_as_percent_of_their_mean_size": 7.7}, "LDA against r²SCAN+rVV10": {"on_each_member's_sign": {"agree": 3, "disagree": 0}, "on_each_pair's_order": {"agree": 3, "disagree": 0}, "mean_difference": 0.667, "mean_absolute_difference_as_percent_of_the_mean_size": 3.5, "mean_absolute_difference_in_changes_between_members_as_percent_of_their_mean_size": 3.8}, "HSE06 against r²SCAN+rVV10": {"on_each_member's_sign": {"agree": 3, "disagree": 0}, "on_each_pair's_order": {"agree": 3, "disagree": 0}, "mean_difference": -0.533, "mean_absolute_difference_as_percent_of_the_mean_size": 2.8, "mean_absolute_difference_in_changes_between_members_as_percent_of_their_mean_size": 11.5}}}]}